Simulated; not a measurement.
{"formula": "La2MgPt3Si4", "space_group": "P-4m2", "property": "relaxed structure and formation energy", "method": {"name": "r²SCAN", "program": "dft", "known_error": "On alloys and other crystals with few anions or none in our tests, it missed measured formation enthalpies by 0.05 eV per atom and volumes by 1.5% on average. Its competing phases and elements may have used one too. Put on one zero, their energies agreed within 0.13 meV per atom in nine of ten, but about one magnetic run in fifty ended in another state."}, "notes": ["A learned potential took the relaxation's first steps, and DFT finished it. No distortion of lower symmetry was looked for, except any that an order of spins or orbitals brings, so the crystal may be unstable against one.", "The values with spin–orbit coupling rest on a further run, with no atom moved. All the others leave it out.", "The hull is built from a list of measured and predicted phases of these elements, in the same method. Most of those were relaxed by a learned potential and then loosely by DFT, which in a few left the potential's cell as it was.", "In our tests the cohesive energies of 22 transition metals missed by 0.4 eV per atom on average, and a compound carries its elements' errors in proportion.", "The states at the Fermi level are averaged over about 0.1 eV.", "A label such as Pt1 counts that element's sites, in the structure's order.", "The formation energy is relative to double hcp La, hcp Mg, fcc Pt and diamond Si.", "Our list of phases has no other structure of this formula, so none was compared."], "structure": {"cell": {"a": 4.277, "c": 10.295}, "sites": [["La", "2g", 0, 0.5, 0.2592], ["Mg", "1a", 0, 0, 0], ["Pt", "1b", 0.5, 0.5, 0], ["Pt", "2g", 0, 0.5, 0.6145], ["Si", "1c", 0.5, 0.5, 0.5], ["Si", "1d", 0, 0, 0.5], ["Si", "2g", 0, 0.5, 0.8544]], "relaxed_in": "r²SCAN", "before_relaxation": {"source": "a calculated one from the Alexandria database", "space_group": "P-4m2", "cell": {"a": 4.286, "c": 10.341}, "sites": [["La", "2g", 0, 0.5, 0.2579], ["Mg", "1a", 0, 0, 0], ["Pt", "1b", 0.5, 0.5, 0], ["Pt", "2g", 0, 0.5, 0.6149], ["Si", "1c", 0.5, 0.5, 0.5], ["Si", "1d", 0, 0, 0.5], ["Si", "2g", 0, 0.5, 0.8531]]}}, "values": {"formation_energy_eV_per_atom": -1.068, "energy_above_hull_meV_per_atom": 1, "cohesive_energy_eV_per_atom": 5.6, "band_gap_eV": 0.0, "states_at_fermi_level_per_eV_per_atom": 0.33, "unenhanced_sommerfeld_coefficient_mJ_per_K2_per_mol_of_atoms": 0.77, "density_g_per_cm3": 8.82, "volume_Å3_per_atom": 18.83, "magnetic_order": "none", "formation_energy_with_spin_orbit_eV_per_atom": -1.063, "band_gap_with_spin_orbit_eV": 0.0, "states_at_fermi_level_with_spin_orbit_per_eV_per_atom": 0.33, "dimensions_of_bonding": 3, "is_polar": false, "nearest_neighbours_Å": {"Pt–Si": 2.44, "Mg–Si": 2.61, "La–Si": 3.24}, "neighbours": {"La": "8 Si (4 at 3.24 and 4 at 3.27 Å), 6 Pt (4 at 3.29 and 2 at 3.42 Å) and 2 Mg at 3.42 Å", "Mg": "4 Si at 2.61 Å, 4 Pt at 3.02 Å and 4 La at 3.42 Å", "Pt1": "4 Si at 2.61 Å, 4 Mg at 3.02 Å and 4 La at 3.42 Å", "Pt2": "5 Si (4 at 2.44 and 1 at 2.47 Å) and 4 La at 3.29 Å", "Si1 and Si2": "4 Pt at 2.44 Å, 4 Si at 3.02 Å and 4 La at 3.27 Å", "Si3": "3 Pt (1 at 2.47 and 2 at 2.61 Å), 2 Mg at 2.61 Å and 4 La at 3.24 Å"}, "shortest_distances_of_other_pairs_Å": {"Pt–Pt": 3.83}, "lowest_mixture_of_other_formulas": [{"formula": "LaPtSi2", "space_group": "Cmcm", "share_of_atoms": 0.667, "formation_energy_eV_per_atom": -1.101, "structure_is_from": "the Materials Project"}, {"formula": "Mg3Pt2", "space_group": "C2/c", "share_of_atoms": 0.167, "formation_energy_eV_per_atom": -0.82, "structure_is_from": "our own calculations"}, {"formula": "LaPt2Si2", "space_group": "P4/nmm", "share_of_atoms": 0.167, "formation_energy_eV_per_atom": -1.189, "structure_is_from": "the Materials Project"}], "energy_above_that_mixture_meV_per_atom": 1}, "notes_on_the_results": {"notes": ["The relaxed crystal is itself among the listed phases, one from Alexandria.", "No lower state came from starting with parallel spins."]}, "run_times": {"relaxation_and_ground_state": ["The learned potential PET-MAD, first guess at the structure, which DFT may not use (10 atoms): 11 s on 4 vCPUs (AMD EPYC).", "r²SCAN single point, 5 runs (10 atoms): from 13 s (64 k-points, spin-polarised) to 24 s (486 k-points) on 4 vCPUs (AMD EPYC), summing to 92 s.", "r²SCAN relaxation (10 atoms, 196 k-points, 5 steps): 22 s on 4 vCPUs (AMD EPYC).", "r²SCAN single point with band energies (10 atoms, 256 k-points, bands at 126 k-points): 16 s on 16 vCPUs (AMD EPYC).", "r²SCAN single point with density of states (10 atoms, 147 k-points, 1,176-point k-mesh for the density of states): 22 s on 4 vCPUs (AMD EPYC).", "r²SCAN+SOC single point with density of states (10 atoms, 147 k-points, 1,176-point k-mesh for the density of states): 41 s on 16 vCPUs (AMD EPYC).", "Together these used 25 vCPU-minutes."]}}